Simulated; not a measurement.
{"formula": "YSc", "space_group": "Pmma", "property": "a calculation that gave no result", "of": {"calculation": "magnetocrystalline anisotropy", "settings": {"functional": "r2SCAN", "self-consistent": false}}, "method": {"name": "magnetocrystalline anisotropy, for the crystal as relaxed in r²SCAN", "program": "dft"}, "notes": ["The remaining notes are on the crystal's structure and ground state.", "r²SCAN can give a metal moments that are too large, or that the real one lacks, and can choose the wrong order."], "structure": {"cell": {"a": 5.593, "b": 3.48, "c": 6.005}, "sites": [["Y", "2e", 0.25, 0, 0.1746], ["Sc", "2f", 0.25, 0.5, 0.6598]], "relaxed_in": "r²SCAN", "starting_structure": "a calculated one from the Alexandria database"}, "ground_state": {"method": "r²SCAN", "program": "dft", "energy_above_hull_meV_per_atom": 30, "magnetic_order": "ferromagnetic"}, "notes_on_the_results": {"notes": ["The anisotropy is not settled, since the spins' response to spin–orbit coupling could not be solved.", "The remaining notes are on the crystal's structure and ground state.", "An estimate puts this formula's other structure higher. It rests on a stored DFT result in the DFT code's r²SCAN+rVV10, shifted by a fit to the scale of the DFT code's r²SCAN. Only the shift depends on a structure that a learned potential relaxed."]}, "run_times": {"this_calculation": ["r²SCAN single point with force-theorem magnetic anisotropy, stopped by an error (4 atoms, 378 k-points, spin-polarised): 23 s on 16 vCPUs (Intel Xeon)."]}}